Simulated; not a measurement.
{"formula": "Y7RhS5", "space_group": "Cmcm", "property": "band gap", "method": {"name": "HSE06, without phonons or spin–orbit coupling", "program": "dft", "known_error": "In our tests HSE06 closed several narrow gaps, of up to 0.3 eV, and an optical one of 0.75 eV. A zero can also be false where the real crystal has a lower symmetry."}, "notes": ["The calculation keeps the crystal's symmetry, so it could miss a gap that needs orbitals or charges to order, or atoms to pair."], "values": {"band_gap_eV": 0.0}, "structure": {"cell": {"a": 3.847, "b": 12.871, "c": 23.601}, "sites": [["Y", "4c", 0, 0.4611, 0.25], ["Y", "8f", 0, 0.0901, 0.6107], ["Y", "8f", 0, 0.195, 0.1789], ["Y", "8f", 0, 0.3613, 0.5361], ["Rh", "4c", 0, 0.8056, 0.25], ["S", "4a", 0, 0, 0], ["S", "8f", 0, 0.2758, 0.0709], ["S", "8f", 0, 0.449, 0.6409]], "relaxed_in": "r²SCAN", "starting_structure": "a calculated one from the Alexandria database"}, "ground_state": {"method": "r²SCAN", "program": "dft", "energy_above_hull_meV_per_atom": 3, "band_gap_eV": 0.0, "magnetic_order": "none"}, "run_times": {"this_property": ["HSE06 single point with band energies (26 atoms, 20 k-points, bands at 8 k-points): 25 s on 32 vCPUs (AMD EPYC).", "HSE06 single point (26 atoms, 20 k-points): 34 s on 32 vCPUs (AMD EPYC).", "Together these used 31 vCPU-minutes."]}}